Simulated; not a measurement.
{"subject": "Diffusion of one Bi adatom at an A step (with a square microfacet) of Co(0001)", "series": ["Adatoms at an A step (with a square microfacet) of Co(0001), in which the adatom changes", "Bi adatoms at an A step (with a square microfacet) of metals' close-packed faces, in which the substrate's metal changes"], "substrate": "The cell has Co₁₀₈ and one adatom, in 7.55 × 17.90 Å at 90°, and is 24.5 Å high. It was cut from the hcp crystal (a = 2.516 Å in RPBE, and r²SCAN+rVV10's c/a of 1.626), with close-packed rows along x, and its lowest 54 atoms are held. The slab is the vicinal (1 0 -1 8) face, whose straight steps have no kinks and lie only four or five rows apart. In RPBE the slab's moments of over 0.3 μB are all parallel. The clean slab was relaxed in each semilocal method, also from one random shake, which found nothing lower by over 0.02 eV. No other reconstruction was tried, whatever the real face does.", "method": {"RPBE": "Plane-wave PAW in the DFT code, with a cutoff of 420 eV (the middle of a smooth one), 4 × 2 k-points shifted off Γ, Gaussian smearing of 0.15 eV extrapolated to zero, and a dipole correction. Spin is collinear, with a free moment. Each site and saddle is converged to 0.03 eV/Å on DFT's own forces, and each saddle's DFT curvature along its path is negative or nearly zero, unless a doubt says otherwise. Forces had an SCF tolerance of 1e-6 eV an atom, which is looser than the default. Each energy had the default, and the program's search for lower electronic states. In a magnetic slab that search keeps the order of the slab's moments.", "r²SCAN+rVV10": "Converged in the same way at its own lattice constant (-2.1%), with a cutoff of 510 eV. RPBE's points didn't give its barriers, so it had a search of its own, from those paths.", "search": "The learned potential PET-OMat-S v1.0.0 and then PET-MAD-S v1.6.0, corrected to this case's 190 RPBE points, proposed the structures. From 16 unlike places it found 5 sites and traced 3 paths between sites, and 1 exchange with one surface atom, of which DFT followed the lowest if it came within about 0.6 eV of the hops. Every energy here is DFT's, but which sites a saddle joins, and the stability of each point in other directions, rest on that corrected potential.", "left_out": "The energies have no zero-point or thermal part, and no spin–orbit coupling. The cell is neutral, and the surface has no defects but those named."}, "known_errors": ["Against 5 measured barriers along steps, r²SCAN+rVV10's median error is 35% (0.27 eV), and against 10 measured Ehrlich–Schwoebel barriers it is 0.15 eV (120% of their mean size), with 0.68 eV the worst. PBEsol's are 39% and 136%, and RPBE's 30% and 98%. Always guessing the median measured value would err by 18% and 0.05 eV (44%), so both miss our marks. It was noticed afterwards that one measured descent probably counts from a trap at the step's brink. Counted so, r²SCAN+rVV10's median error falls to 0.10 eV (85%), which still misses. Real steps have kinks, at which descent can be easier. On flat faces, mostly of metals, r²SCAN+rVV10's barriers have a median error of 26% against 87 measurements, which misses our mark of 20%.", "Against 26 measured adsorption energies of metal atoms, nearly all on metals, r²SCAN+rVV10's median error is 26% (0.53 eV; always guessing the measured median gives 15%), and it binds too strongly in 21. That misses our mark of 10%.", "A harder search from other starts, begun on another potential, was made for 7 random cases of this sort (1 slower one had not ended, and may do worse). It changed none of 27 barriers by over 0.03 eV, and 1 more had a value in only one of the searches. Rearranged structures are only met by chance, and it met one over 0.1 eV below the usual search's lowest in none of those cases.", "In 4 random cases at steps, one more layer with a finer k-mesh and more vacuum changed barriers by a mean of 0.02 eV (4% of their mean size) and at most 0.05 eV, and adsorption energies by a mean of 0.01 eV (1% or less of their mean size) and at most 0.01 eV. It changed one case's Ehrlich–Schwoebel barriers by more, from +0.09 to -0.06 eV by a hop, and from -0.07 to -0.16 by exchange. Wider terraces weren't tried. "], "meanings": "An adsorption energy is from the clean slab and the free atom, and is negative where the atom binds. The terrace's hop runs along the step, between the first and second rows behind the edge's own. A barrier for descending counts from the lowest site at the brink, or from the terrace's if the brink has none. An Ehrlich–Schwoebel barrier is the descent's saddle less that of the terrace's hop. In an exchange the adatom takes the place of an atom of the edge, and pushes it out to the step's foot. Exchange on the terrace and along the foot isn't covered, though on some (100) faces it is the terrace's easier move.", "energies_eV": {"barrier for hopping on the terrace": {"RPBE": 0.055}, "barrier for hopping along the step's foot": {"RPBE": 0.257, "r²SCAN+rVV10": 0.269}, "barrier for descending by a hop": {"RPBE": 0.523, "r²SCAN+rVV10": 0.721}, "Ehrlich–Schwoebel barrier, by a hop": {"RPBE": 0.46}, "barrier for descending by exchange": {"RPBE": 0.493, "r²SCAN+rVV10": 0.354}, "Ehrlich–Schwoebel barrier, by exchange": {"RPBE": 0.43}, "energy at the step's foot, from the terrace": {"RPBE": -0.584}, "adsorption energy at the step's foot": {"RPBE": -3.585, "r²SCAN+rVV10": -4.198}}, "not_found": ["r²SCAN+rVV10 has no barrier for hopping on the terrace, as its search found no stable site or no path for that."], "rates_per_second": {"about": "At 25, 100, 250 and 400 °C, for crossing one copy of that saddle from the site that its barrier counts from, by transition-state theory with no tunnelling or recrossing. Every method takes RPBE's prefactors, which treat the adatom alone, on a held slab, as a quantum harmonic oscillator. The prefactors haven't been checked against measurements, and an error of 0.1 eV in a barrier changes a rate 49-fold at 25 °C and 5.6-fold at 400 °C.", "hopping on the terrace": {"prefactor": "7.6e11, 7.6e11, 7.6e11, 7.6e11 (from vibrations of 1.0, 1.3 and 3.5 THz at the site, and 1.6 and 3.5 THz across the saddle)", "RPBE": "8.9e10, 1.4e11, 2.2e11, 2.9e11"}, "hopping along the step's foot": {"prefactor": "1.5e12, 1.5e12, 1.5e12, 1.5e12 (from vibrations of 1.3, 2.1 and 2.9 THz at the site, and 1.7 and 3.0 THz across the saddle)", "RPBE": "6.9e7, 5.1e8, 5.1e9, 1.8e10", "r²SCAN+rVV10": "4.3e7, 3.5e8, 3.9e9, 1.5e10"}, "descending by a hop": {"prefactor": "7.6e11, 7.6e11, 7.6e11, 7.6e11 (from vibrations of 0.8, 1.4 and 3.5 THz at the site, and 1.5 and 3.4 THz across the saddle)", "RPBE": "1.1e3, 6.6e4, 7.0e6, 9.3e7", "r²SCAN+rVV10": "5.0e-1, 1.4e2, 8.6e4, 3.0e6"}, "descending by exchange": {"prefactor": "7.6e11, 7.6e11, 7.6e11, 7.6e11 (assumed to be that for hopping on the terrace, so these rates may be tenfold off or more)", "RPBE": "3.5e3, 1.7e5, 1.3e7, 1.5e8", "r²SCAN+rVV10": "7.8e5, 1.3e7, 2.9e8, 1.7e9"}}, "sites_and_saddles_in_RPBE": {"terrace site": {"nearest_neighbours_A": "2 Co at 2.63, 1 Co at 2.69", "distance_beyond_the_edge's_row_A": -2.72, "height_over_the_edge's_row_A": 2.23, "most_displaced_atom_of_the_slab": "Co, by 0.06 Å", "adatom's_Bader_charge_e": 0.14, "adatom's_Hirshfeld_moment_muB_along_the_top_layer's": -0.18, "change_in_the_work_function_eV": -0.17, "atoms_around_the_adatom_A": "Bi 0.00 0.00 0.00; Co -1.31 1.09 -2.00; Co 1.31 1.09 -2.00; Co 0.00 -1.09 -2.46; Co 0.00 3.14 -1.54; Co -2.51 -1.05 -2.46; Co 2.51 -1.05 -2.46; Co 0.00 0.80 -4.06"}, "saddle on the terrace": {"energy_over_the_terrace_site_eV": 0.055, "nearest_neighbours_A": "1 Co at 2.58, 1 Co at 2.59, 1 Co at 3.00, 1 Co at 3.03", "distance_beyond_the_edge's_row_A": -3.17, "height_over_the_edge's_row_A": 2.24, "most_displaced_atom_of_the_slab": "Co, by 0.11 Å", "adatom's_Bader_charge_e": 0.13, "adatom's_Hirshfeld_moment_muB_along_the_top_layer's": -0.13, "change_in_the_work_function_eV": -0.17, "adatom's_rough_share_of_the_motion_along_the_path": 0.98, "atoms_around_the_adatom_A": "Bi 0.00 0.00 0.00; Co 0.65 1.60 -1.91; Co -0.70 -0.66 -2.41; Co 1.82 -0.60 -2.31; Co -1.89 1.48 -1.84; Co 3.13 1.51 -1.90; Co -0.65 3.62 -1.46; Co 0.59 -2.73 -2.85; Co -3.19 -0.61 -2.37"}, "site at the brink": {"energy_over_the_terrace_site_eV": -0.008, "nearest_neighbours_A": "2 Co at 2.62, 1 Co at 2.74", "distance_beyond_the_edge's_row_A": -1.6, "height_over_the_edge's_row_A": 2.26, "most_displaced_atom_of_the_slab": "Co, by 0.04 Å", "adatom's_Bader_charge_e": 0.11, "adatom's_Hirshfeld_moment_muB_along_the_top_layer's": -0.14, "change_in_the_work_function_eV": -0.14, "atoms_around_the_adatom_A": "Bi 0.00 0.00 0.00; Co 1.30 -0.03 -2.27; Co -1.30 -0.03 -2.27; Co 0.00 2.05 -1.81; Co 0.00 -2.13 -2.71; Co 2.50 2.07 -1.83; Co -2.51 2.07 -1.83"}, "saddle of the descent by a hop": {"energy_over_the_terrace_site_eV": 0.515, "nearest_neighbours_A": "2 Co at 2.54", "distance_beyond_the_edge's_row_A": 0.98, "height_over_the_edge's_row_A": 1.98, "most_displaced_atom_of_the_slab": "Co, by 0.04 Å", "adatom's_Bader_charge_e": 0.09, "adatom's_Hirshfeld_moment_muB_along_the_top_layer's": -0.28, "change_in_the_work_function_eV": -0.08, "adatom's_rough_share_of_the_motion_along_the_path": 0.97, "atoms_around_the_adatom_A": "Bi 0.00 0.00 0.00; Co 1.29 -0.51 -2.13; Co -1.29 -0.51 -2.13; Co 0.00 -2.59 -2.57; Co -1.26 1.41 -3.64; Co 1.26 1.41 -3.64"}, "saddle of the descent by exchange": {"energy_over_the_terrace_site_eV": 0.486, "nearest_neighbours_A": "1 Co at 2.66, 1 Co at 2.67, 1 Co at 2.78, 1 Co at 2.85", "distance_beyond_the_edge's_row_A": -0.52, "height_over_the_edge's_row_A": 1.84, "most_displaced_atom_of_the_slab": "Co, by 1.31 Å, with its neighbours 1 Co at 2.22, 1 Co at 2.29, 1 Co at 2.58, 1 Co at 2.59, 1 Bi at 2.66 Å", "adatom's_Bader_charge_e": -0.02, "adatom's_Hirshfeld_moment_muB_along_the_top_layer's": -0.09, "change_in_the_work_function_eV": -0.08, "adatom's_rough_share_of_the_motion_along_the_path": 0.3, "atoms_around_the_adatom_A": "Bi 0.00 0.00 0.00; Co 0.95 2.00 -1.47; Co -1.03 -1.26 -2.11; Co 1.50 -1.13 -2.05; Co -2.16 0.88 -1.64; Co 2.94 0.88 -1.65; Co -0.98 0.70 -3.69; Co 1.49 0.73 -3.67; Co 0.25 -3.28 -2.61"}, "site at the step's foot": {"energy_over_the_terrace_site_eV": -0.584, "nearest_neighbours_A": "1 Co at 2.73, 2 Co at 2.76, 2 Co at 2.82", "distance_beyond_the_edge's_row_A": 2.41, "height_over_the_edge's_row_A": 0.43, "most_displaced_atom_of_the_slab": "Co, by 0.05 Å", "adatom's_Bader_charge_e": 0.09, "adatom's_Hirshfeld_moment_muB_along_the_top_layer's": -0.13, "change_in_the_work_function_eV": -0.07, "atoms_around_the_adatom_A": "Bi 0.00 0.00 0.00; Co 0.00 1.82 -2.03; Co 1.28 -2.26 -0.95; Co -1.28 -2.26 -0.95; Co -1.29 -0.33 -2.48; Co 1.29 -0.33 -2.48; Co -2.52 1.79 -2.05; Co 2.52 1.79 -2.05; Co 0.00 -2.48 -3.02"}, "saddle along the step's foot": {"energy_over_the_terrace_site_eV": -0.327, "nearest_neighbours_A": "1 Co at 2.66, 1 Co at 2.73, 2 Co at 2.80", "distance_beyond_the_edge's_row_A": 2.7, "height_over_the_edge's_row_A": 0.35, "most_displaced_atom_of_the_slab": "Co, by 0.13 Å", "adatom's_Bader_charge_e": 0.12, "adatom's_Hirshfeld_moment_muB_along_the_top_layer's": -0.1, "change_in_the_work_function_eV": -0.09, "adatom's_rough_share_of_the_motion_along_the_path": 0.94, "atoms_around_the_adatom_A": "Bi 0.00 0.00 0.00; Co 0.00 -0.66 -2.58; Co 0.00 -2.56 -0.95; Co 1.27 1.49 -2.01; Co -1.27 1.49 -2.01; Co 2.51 -0.62 -2.43; Co -2.52 -0.62 -2.43; Co 2.50 -2.53 -0.93; Co -2.50 -2.53 -0.93; Co 0.00 3.59 -1.57"}}, "clean_surface": {"work_function_eV": {"RPBE": 4.43, "r²SCAN+rVV10": 4.72}, "largest_Hirshfeld_moment_of_an_atom_muB": {"RPBE": 1.9, "r²SCAN+rVV10": 2.0}}, "free_atom": {"moment_muB": {"RPBE": 3.0, "r²SCAN+rVV10": 3.0}}, "run_times": ["r²SCAN+rVV10 relaxation of a bulk metal in the DFT code (2 atoms): 14 s on 8 vCPUs (AMD EPYC).", "r²SCAN+rVV10 relaxation of a clean slab (108 atoms): 966 s on 16 vCPUs (AMD EPYC).", "RPBE relaxation of a bulk metal in the DFT code (2 atoms): 13 s on 8 vCPUs (AMD EPYC).", "RPBE relaxation of a clean slab, 2 runs (108 atoms): 85 to 356 s each on 16 vCPUs (AMD EPYC).", "search for sites and paths on the learned potential PET-OMat-S v1.0.0 (109 atoms): 257 s on 8 vCPUs (AMD EPYC).", "RPBE single points that steer the search in the DFT code, 10 runs (109 atoms): 115 to 600 s each on 16 vCPUs (AMD EPYC, AMD EPYC 9755, Intel Xeon, Intel Xeon 6975P-C, Intel Xeon Platinum 8488C).", "search for sites and paths on the learned potential PET-OMat-S v1.0.0, corrected to the DFT points so far, 8 runs (109 atoms): 376 to 828 s each on 8 vCPUs (AMD EPYC).", "RPBE points that settle a minimum, and its search for lower states, in the DFT code, 9 runs (109 atoms): 592 to 3,224 s each on 16 vCPUs (AMD EPYC, Intel Xeon).", "RPBE points that settle a saddle, and its search for lower states, in the DFT code, 13 runs (109 atoms): 588 to 5,277 s each on 16 vCPUs (AMD EPYC, Intel Xeon).", "search for sites and paths on the learned potential PET-MAD-S v1.6.0, corrected to the DFT points so far, 3 runs (109 atoms): 366 to 697 s each on 8 vCPUs (AMD EPYC, Intel Xeon).", "RPBE single point of a clean slab, with the search for lower states, in the DFT code (108 atoms): 339 s on 16 vCPUs (AMD EPYC).", "RPBE states of a free atom in the DFT code (1 atoms): 14 s on 8 vCPUs (AMD EPYC).", "RPBE single points for the adatom's vibrations in the DFT code, 6 runs (109 atoms): 817 to 1,820 s each on 16 vCPUs (AMD EPYC 9755, Intel Xeon 6975P-C, Intel Xeon Platinum 8259CL).", "r²SCAN+rVV10 single point of a clean slab, with the search for lower states, in the DFT code (108 atoms): 1,022 s on 16 vCPUs (AMD EPYC).", "r²SCAN+rVV10 states of a free atom in the DFT code (1 atoms): 66 s on 8 vCPUs (AMD EPYC).", "r²SCAN+rVV10 points that settle a minimum, and its search for lower states, in the DFT code, 3 runs (109 atoms): 591 to 1,431 s each on 32 vCPUs (AMD EPYC, Intel Xeon).", "r²SCAN+rVV10 points that settle a saddle, and its search for lower states, in the DFT code, 4 runs (109 atoms): 958 to 1,349 s each on 32 vCPUs (AMD EPYC, Intel Xeon).", "r²SCAN+rVV10 single points that steer the search in the DFT code (109 atoms): 940 s on 16 vCPUs (AMD EPYC 9755)."]}